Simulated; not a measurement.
{"formula": "MnZrF6", "space_group": "R-3", "property": "Bader charges", "method": {"name": "r²SCAN+U (U = 1.7 eV on Mn), with Bader's analysis of the density", "program": "our DFT code", "known_error": "In our tests on over 100 crystals, our DFT code's and VASP's mean charges of an element differed by 0.01 e in the median, and by about 0.3 e at most, in perchlorates, where our DFT code's match a calculation with all the electrons."}, "notes": ["A Bader charge is not an oxidation state: in a salt it's usually smaller, and in an alloy it also counts how the atoms share the space.", "Our own script averages the atoms' charges, and gives any maximum of the density on a bond between two like atoms of a non-metal or metalloid to those atoms.", "The remaining notes are on the crystal's structure and ground state.", "In our tests on five chlorides and bromides, the gap in r²SCAN with a U was up to 1.5 eV too narrow. We have tested no fluoride, whose gap may be several eV too narrow.", "r²SCAN+U can choose the wrong magnetic order, or give one to a crystal that really has none."], "structure": {"cell": {"a": 5.638, "c": 14.336}, "sites": [["Mn", "3a", 0, 0, 0], ["Zr", "3b", 0, 0, 0.5], ["F", "18f", 0.0079, 0.4287, 0.2479]], "relaxed_in": "r²SCAN+U (U = 1.7 eV on Mn)", "starting_structure": "a guess, made by putting other elements into another crystal's structure, and relaxing or resizing it with learned potentials"}, "values": {"mean_charges_e": {"Mn": 1.7, "Zr": 2.9, "F": -0.77}, "mean_basin_volumes_Å3": {"Mn": 10.0, "Zr": 9.9, "F": 16.9}}, "ground_state": {"method": "r²SCAN+U", "program": "our DFT code", "energy_above_hull_meV_per_atom": 16, "magnetic_order": "antiferromagnetic"}, "notes_on_the_results": {"notes": ["The basins leave out 8% of the cell, where the density is under 0.001 electrons per bohr³.", "The remaining notes are on the crystal's structure and ground state.", "The crystal lies 16 meV per atom above another structure of this formula, one from our own calculations in space group C2/m."]}, "run_times": {"this_property": ["Our DFT code, r²SCAN+U single point with Bader charges (16 atoms, 196 k-points, spin-polarised): 24 s on 16 vCPUs (AMD EPYC)."]}}